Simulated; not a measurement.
{"formula": "SrZrO3", "space_group": "Pnma", "property": "relaxed structure and ground state", "method": {"name": "PBEsol", "program": "VASP 6.6.1", "in_general": "The crystal is relaxed with density functional theory in VASP, a plane-wave PAW code, using PBEsol, a GGA functional, with spin. DFT starts from a learned potential's guess (PET-MAD or PET-OMat) where that lies near the starting structure, and from the starting structure too where the guess goes far. A few collinear magnetic orders are tried wherever a moment survives, and the relaxation keeps the starting symmetry unless such an order lowers it. All this is at 0 K, for perfectly ordered crystals, without zero-point energy, spin–orbit coupling, a Hubbard U or long-range dispersion forces. VASP gives the energies, forces and stresses, and our own optimiser moves the atoms and the cell, with the stress corrected for the finite cutoff."}, "structure": {"cell": {"a": 5.816, "b": 8.165, "c": 5.76}, "sites": [["Sr", "4c", 0.0329, 0.25, 0.4925], ["Zr", "4a", 0, 0, 0], ["O", "4c", 0.4796, 0.25, 0.5775], ["O", "8d", 0.2137, 0.541, 0.7135]], "relaxed_in": "PBEsol", "starting_structure": "a measured one from the Crystallography Open Database", "before_relaxation": {"space_group": "Pnma", "cell": {"a": 5.811, "b": 8.196, "c": 5.791}, "sites": [["Sr", "4c", 0.0242, 0.25, 0.496], ["Zr", "4a", 0, 0, 0], ["O", "4c", 0.488, 0.25, 0.589], ["O", "8d", 0.208, 0.525, 0.7197]]}}, "values": {"volume_Å3_per_atom": 13.68, "density_g_per_cm3": 5.51, "formation_energy_eV_per_atom": -3.386, "band_gap_eV": 3.74, "least_direct_gap_eV": 3.77, "magnetic_order": "none"}, "measured": ["Measured at an unlisted temperature: a = 5.811 Å, b = 8.196 Å and c = 5.791 Å (Cavalcante et al., Solid State Sciences 9, 1020, 2007; COD 1528398). The relaxed volume is 0.8% smaller. In the measured cell, the relaxed fractional coordinates put every atom within 0.14 Å of its measured place."], "notes_on_the_results": {"notes": ["Relaxed SrZrO₃: space group Pnma, 20 atoms in the primitive cell, 13.68 Å³ per atom, 5.51 g/cm³", "Neighbours: Sr has 10 O (8 at 2.50 to 2.89 and 2 at 3.26 to 3.30 Å) [2 more O at 3.46 Å]. Zr has 6 O (4 at 2.09 and 2 at 2.10 Å) [ZrO₆ octahedron]. O1 has 2 Zr at 2.09 Å (154° apart) and 4 Sr (2 at 2.50 to 2.64 and 2 at 3.26 to 3.30 Å). O2 has 2 Zr at 2.09 and 2.10 Å (155° apart) and 3 Sr (1 at 2.53, 1 at 2.77 and 1 at 2.89 Å). The shortest Sr–Zr distance is 3.40 Å.", "Formation energy: −3.386 eV per atom, from fcc Sr (space group Fm-3m), hcp Zr (space group P6_3/mmc) and O₂ molecules.", "Magnetism: no moments survive from a start with parallel spins.", "Band gap (PBEsol): 3.74 eV, indirect, from a point near k = (0, 0.15, 0.15) to Γ. At their nearest, the two edges' k-points lie 0.20 Å⁻¹ apart. The least direct gap is 3.77 eV, at Γ. Here k is in the reciprocal axes of the conventional cell."]}, "run_times": {"this_calculation": ["VASP, PBEsol single point, 2 runs (20 atoms): 67 s (24 k-points, spin-polarised, light settings) and 2.9 min (72 k-points) on 32 vCPUs (AMD EPYC).", "The learned potential PET-OMat, finite-difference Hessian to precondition DFT's relaxation (20 atoms): 14 s on 4 vCPUs (Intel Xeon).", "VASP, PBEsol relaxation (20 atoms, 24 k-points, 3 steps): 79 s on 32 vCPUs (Intel Xeon).", "VASP, PBEsol single point with band energies (20 atoms, 36 k-points, bands at 112 k-points): 2.5 min on 32 vCPUs (AMD EPYC).", "Together these used 4.2 vCPU-hours."]}}